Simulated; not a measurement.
{"formula": "ZnNbO3F", "space_group": "C2/m", "property": "lattice thermal conductivity", "of": {"temperature_K": 300}, "method": {"name": "the phonons' Boltzmann equation with three-phonon, four-phonon and isotope scattering, and wave-like tunnelling between branches, on forces from r²SCAN", "program": "The DFT code, phono3py 4.13 and FourPhonon 1.3, with our own scripts for the force constants", "known_error": "In our test of r²SCAN near 300 K on 44 crystals that are bonded in three dimensions, it lay typically 13% above single crystals' measured values and 50% above polycrystals', and one in ten was off by a factor of 2."}, "notes": ["The crystal is taken as perfectly ordered, and any mixing of its elements on one kind of site, as in a solid solution, would usually lower the conductivity, and greatly if their masses differ widely.", "The conductivity is a mean over directions, for the perfect lattice as it is at 0 K, whether or not that survives to this temperature.", "The force constants were fitted to the forces in 118 randomly displaced supercells, with Born charges found by perturbation theory with r²SCAN.", "The strongest bonds set the cubic forces' share, which says little of a loosely held atom.", "The carriers' medians are weighted by the heat that each mode carries, and that of the free path needn't be the product of the other two. These medians follow whichever modes still carry the heat, so more scattering can raise them.", "The carriers' speed along a direction is only its part that way, and the figures that name no direction are of the mean.", "Branches are counted from the lowest at each wavevector.", "The phonons' mesh has 546 wavevectors, and a listed mode's share of the heat is that of all its equivalent wavevectors together. The modes nearest Γ also stand for the longer waves that the mesh misses, so their shares, and those of the lowest frequencies, depend on the mesh.", "Tunnelling between branches is in the conductivity, and is left out of the shares of the heat and of the medians.", "Wavevectors q are in the reciprocal axes of the conventional cell.", "The remaining notes are on the crystal's structure and ground state.", "In a wide-gap oxide of Ti, V, Nb, Ta, Mo or W, the gap in r²SCAN is typically 0 to 15% below the measured edge of absorption, by our tests."], "structure": {"cell": {"a": 13.351, "b": 3.801, "c": 6.634, "beta": 107.28}, "sites": [["Zn", "4i", 0.0891, 0, 0.203], ["Nb", "4i", 0.1824, 0, 0.7856], ["O", "4i", 0.0661, 0, 0.8831], ["O", "4i", 0.1286, 0, 0.5078], ["O", "4i", 0.2748, 0, 0.1481], ["F", "4i", 0.3467, 0, 0.7843]], "relaxed_in": "r²SCAN", "starting_structure": "a calculated one from the Open Quantum Materials Database"}, "values": {"conductivity_W_per_m_K": 5.0, "conductivity_by_axis_W_per_m_K": {"a": 3.3, "b": 6.4, "c": 5.4}, "principal_conductivities_W_per_m_K": [3.1, 5.4, 6.4], "isotopically_pure_conductivity_W_per_m_K": 5.0, "conductivity_in_100_nm_grains_W_per_m_K": 3.8, "conductivity_by_axis_within_one_100_nm_grain_W_per_m_K": {"a": 2.5, "b": 5.0, "c": 4.0}, "frequency_below_which_heat_is_carried_in_100_nm_grains_cm-1": {"50%": 80, "90%": 331}, "percent_of_heat_by_the_lowest_three_branches_in_100_nm_grains": 61, "lattice_thermal_diffusivity_mm2_per_s": 2.0, "isochoric_heat_capacity_MJ_per_m3_K": 2.43, "heat_carriers": {"median_free_path_nm": 21, "median_speed_km_per_s": 2.9, "median_lifetime_ps": 6.5, "percent_of_heat_capacity_that_carries_half_the_heat": 1.3}, "heat_carriers_along_the_best_direction": {"median_speed_km_per_s": 2.6, "median_lifetime_ps": 5.0, "percent_of_heat_capacity_that_carries_half_the_heat": 1.2}, "heat_carriers_along_the_worst_direction": {"median_speed_km_per_s": 1.8, "median_lifetime_ps": 7.4, "percent_of_heat_capacity_that_carries_half_the_heat": 0.52}, "frequency_below_which_heat_is_carried_cm-1": {"50%": 62, "90%": 277}, "percent_of_heat_by_frequency_cm-1": {"0 to 50": 37, "50 to 100": 32, "100 to 150": 11, "150 to 200": 6, "200 to 250": 3, "250 to 300": 3, "300 to 350": 2, "350 to 400": 1, "400 to 450": 1, "over 450": 5}, "percent_of_heat_by_branch": {"1": 27, "2": 29, "3": 14, "4": 3, "5": 2, "6": 2, "7 to 36": 23}, "modes_that_carry_the_most_heat": [{"branch": 2, "at": "q = (0, 1/13, 0)", "equivalent_wavevectors": 2, "frequency_cm-1": 20, "speed_km_per_s": 3.0, "lifetime_ps": 130, "percent_of_heat": 3.8}, {"branch": 2, "at": "q = (0, 0, 1/7)", "equivalent_wavevectors": 2, "frequency_cm-1": 21, "speed_km_per_s": 2.9, "lifetime_ps": 110, "percent_of_heat": 3.3}, {"branch": 1, "at": "q = (0, 0, 1/7)", "equivalent_wavevectors": 2, "frequency_cm-1": 20, "speed_km_per_s": 2.8, "lifetime_ps": 96, "percent_of_heat": 2.8}, {"branch": 2, "at": "q = (1/3, 1/13, 0)", "equivalent_wavevectors": 4, "frequency_cm-1": 35, "speed_km_per_s": 3.2, "lifetime_ps": 28, "percent_of_heat": 2.0}, {"branch": 3, "at": "q = (0, 1/13, 0)", "equivalent_wavevectors": 2, "frequency_cm-1": 44, "speed_km_per_s": 6.2, "lifetime_ps": 15, "percent_of_heat": 1.9}, {"branch": 1, "at": "q = (0, 1/13, 1/7)", "equivalent_wavevectors": 4, "frequency_cm-1": 23, "speed_km_per_s": 2.7, "lifetime_ps": 35, "percent_of_heat": 1.6}, {"branch": 3, "at": "q = (0, 1/13, 1/7)", "equivalent_wavevectors": 4, "frequency_cm-1": 66, "speed_km_per_s": 6.2, "lifetime_ps": 6.5, "percent_of_heat": 1.6}, {"branch": 1, "at": "q = (1/3, 0, −1/7)", "equivalent_wavevectors": 2, "frequency_cm-1": 25, "speed_km_per_s": 2.9, "lifetime_ps": 47, "percent_of_heat": 1.6}], "heat_capacity_weighted_anharmonic_linewidth_percent_of_frequency": 2.9, "cubic_forces_at_classical_thermal_displacements_percent_of_harmonic": 15, "four_phonon_percent_of_heat_carrying_phonons_scattering": 9, "tunnelling_percent_of_conductivity": 9}, "ground_state": {"method": "r²SCAN", "program": "dft", "energy_above_hull_meV_per_atom": 21, "magnetic_order": "none"}, "notes_on_the_results": {"notes": ["The direction of the lowest principal value lies 4° from the normal to b and c.", "The conductivity would be 10% higher without four-phonon scattering, and 1% lower in the relaxation-time approximation.", "Our own correction for the longest sound waves, which phono3py's mesh samples poorly, gives 12% of the conductivity.", "The grains' walls are taken to scatter every phonon. The conductivity in grains includes 0.46 W/(m K) of tunnelling, which was calculated again with the walls' scattering added to the modes' widths. The values by axis within one grain include tunnelling.", "Tunnelling isn't calculated again for the mean values without four-phonon scattering and with one isotope of each element, but is held at 0.46 W/(m K).", "By the fitted force constants, the lowest optical mode at Γ is 96 cm⁻¹, moving the atoms mostly along b, with 91% of its kinetic energy on Zn; and the lowest mode of the waves that double the cell, at the zone-boundary point q = (1, 0, 0), is 22 cm⁻¹, moving the atoms mostly along b, with 45% of its kinetic energy on Nb, 25% on Zn and 23% on O. Under 40 cm⁻¹ the fit can be off by tens of cm⁻¹, and can hide a weak instability. A mode can be low because its atoms are heavy, so these shares needn't show which atom is held most loosely.", "A separate calculation of its harmonic spectrum, by frozen waves, found no imaginary mode at its own wavevectors.", "The remaining notes are on the crystal's structure and ground state.", "The crystal's relaxation began in space group P-1 with 12 atoms in the primitive cell, and ended within 0.03 Å of the higher symmetry of space group C2/m."]}, "run_times": {"this_property": ["Drawing of randomly displaced supercells: 2 s on 4 vCPUs (AMD EPYC).", "r²SCAN single point, 96 runs: from 12 s (36 atoms, 2×2×2 k-mesh) to 24 s (48 atoms, 2×2×2 k-mesh) on 4 vCPUs (AMD EPYC), summing to 29 min.", "r²SCAN single point, 26 runs: from 8 s (36 atoms, 18 k-points) to 13 s (60 atoms, 2×2×2 k-mesh) on 16 vCPUs (AMD EPYC), summing to 4.7 min.", "r²SCAN DFPT permittivity and Born charges with their ground state (12 atoms, 60 k-points, further k-points of its own for the field's response): 14 s on 16 vCPUs (AMD EPYC).", "phono3py and FourPhonon, phonon Boltzmann transport with three-phonon scattering and randomly sampled four-phonon processes, after a fit of force constants to given forces (12 atoms, 546 three-phonon q-points): 4.0 min on 16 vCPUs (AMD EPYC).", "Together these used 4.3 vCPU-hours."]}}